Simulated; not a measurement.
{"formula": "VN", "space_group": "Fm-3m", "property": "dilute substitutional solute", "of": {"solute": "Zn"}, "method": {"name": "r²SCAN supercell, relaxed in a fixed cell and corrected for its strain", "program": "dft", "known_error": "In pure non-magnetic metals, plain r²SCAN missed 22 measured heats of solution by 0.13 eV on average and up to 0.5, 32 changes of volume by 0.6 Å³ and up to 3.8, with transition metals' the worst, and 18 bindings with a vacancy by 0.07 eV and up to 0.2, and all three heats at saturation were 0.3 to 0.7 eV too high; no compound was checked; no magnet was checked in this functional."}, "notes": ["Those differ slightly, which adds to the error of any difference between the runs, and can by itself fail a check.", "One atom of Zn took the place of one of V or N in an antiferromagnetic supercell of 88 atoms that repeats every 9.7 Å, and the atoms were relaxed in the fixed cell. Each of two unlike sites was calculated.", "No site between the atoms was calculated. Each relaxation kept its starting symmetry, so a lower form with less would have been missed. Zero-point motion and the entropy of vibrations are left out.", "The remaining notes are on the crystal's structure and ground state.", "A real form can lie above another if it is made at high pressure or temperature. DFT can also misrank two forms, as r²SCAN puts rutile above anatase, and hcp Co above bcc.", "r²SCAN can give a metal moments that are too large, or that the real one lacks, and can choose the wrong order."], "caution": "The crystal's structure or ground state is in some doubt; see the notes after the results.", "values": {"replaces": "V", "heat_of_solution_from_its_element_eV": 1.36, "chemical_potential_of_the_replaced_atom_for_that_heat_from_its_element_eV": -1.42, "heat_of_solution_at_saturation_eV": 1.36, "change_of_volume_Å3_per_solute_atom": 1.2}, "structure": {"cell": {"a": 4.148}, "sites": [["V", "4a", 0, 0, 0], ["N", "4b", 0.5, 0.5, 0.5]], "relaxed_in": "r²SCAN", "starting_structure": "a measured one from the Crystallography Open Database"}, "ground_state": {"method": "r²SCAN", "program": "dft", "energy_above_hull_meV_per_atom": 132, "magnetic_order": "antiferromagnetic"}, "notes_on_the_results": {"notes": ["Its heat of solution on V is 1.36 eV, counted from hcp Zn (space group P6_3/mmc). That is for the growth of the host that favours the solute most, with a chemical potential, counted from the element at 0 K, of −1.42 eV for V, in equilibrium with N₂ gas at 1000 K and 1 bar. It would be 4.44 eV on N, in the growth that favours each. None of the compounds of Zn that were calculated would form first in that growth, so the heat at saturation is the same. The higher that is, the less dissolves.", "Relaxing moves the nearest atoms: 6 N by 0.04 Å outwards on average. By the cell's stress and the host's bulk modulus, each atom of Zn would swell the crystal by 1.2 Å³, or 13% of a mean atom's volume. The Zn has next to no moment.", "The remaining notes are on the crystal's structure and ground state.", "The crystal lies 132 meV per atom above another structure of this formula, one from the Materials Project in space group P-6m2.", "In its magnetic order, a distortion strains the crystal by up to 2.0%, which is averaged out in the structure that is given."]}, "run_times": {"this_property": ["Choice of a supercell: 2 s on 16 vCPUs (AMD EPYC).", "r²SCAN single point, 5 runs (spin-polarised): from 24 s (4 atoms, 4,620 k-points) to 8.3 min (88 atoms, 210 k-points) on 16 vCPUs (AMD EPYC), summing to 18 min.", "r²SCAN relaxation in a fixed cell, 3 runs (88 atoms, 3×3×3 k-mesh, spin-polarised): from 1.7 min to 2.1 min (both of those: 5 steps) on 16 vCPUs (AMD EPYC), summing to 5.6 min.", "r²SCAN relaxation in a fixed cell, with its SCF unconverged (88 atoms, 3×3×3 k-mesh, spin-polarised, 3 steps): 32 min on 16 vCPUs (AMD EPYC).", "r²SCAN relaxation in a fixed cell (88 atoms, 3×3×3 k-mesh, spin-polarised, 9 steps): 3.2 h on 32 vCPUs (Intel Xeon).", "Together these used 116 vCPU-hours.", "Its runs, timed or not, include those on the perfect crystal, but not any shared ones behind its elements' energies and its competing phases."]}}